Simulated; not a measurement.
{"formula": "Ti2TaZn", "space_group": "P4/mmm", "property": "electric field gradients and quadrupole couplings", "method": {"name": "r²SCAN", "program": "dft", "known_error": "In our tests on 74 crystals, none a known magnet or with a U, 83 quadrupole couplings lay typically 10% from the measured ones, but small ones can be far off, and in four salts with nearly degenerate d orbitals Fe's Mössbauer splittings were mostly 1.6 to 3 times too large."}, "notes": ["The gradients are for atoms at rest. Vzz is the tensor's principal value of largest size. A coupling is the size of eQVzz/h, for the isotope's tabulated quadrupole moment Q (Stone, IAEA, INDC(NDS)-0833, 2021).", "Spin–orbit coupling is left out, which can move the gradients at and beside Ta. In our tests it moved some heavy elements' by next to nothing, and Bi's in Bi₂Se₃ by over half.", "The gradients are those of the magnetic state, whose order, uneven filling of the orbitals or slight distortion can give a site a gradient or an asymmetry that the structure's symmetry forbids. Where it makes a site's atoms differ, the largest is given. An NQR line leaves out the hyperfine field of that order, which would split it.", "The remaining notes are on the crystal's structure and ground state.", "r²SCAN can give a metal moments that are too large, or that the real one lacks, and can choose the wrong order."], "caution": "Some of these results are doubtful; see the notes after them.", "values": {"sites": {"Ti": {"Vzz_1e21_V_per_m2": -0.69, "asymmetry": 0.0, "isotope": "49Ti", "quadrupole_coupling_size_MHz": 4.11, "highest_NQR_line_MHz": 0.88}, "Ta": {"Vzz_1e21_V_per_m2": -14.5, "asymmetry": 0.0, "isotope": "181Ta", "quadrupole_coupling_size_MHz": 1108, "highest_NQR_line_MHz": 237}, "Zn": {"Vzz_1e21_V_per_m2": -4.85, "asymmetry": 0.0, "Vzz_axis": "along c", "isotope": "67Zn", "quadrupole_coupling_size_MHz": 14.3, "highest_NQR_line_MHz": 4.29}}}, "structure": {"cell": {"a": 2.786, "c": 8.583}, "sites": [["Ti", "2g", 0, 0, 0.2673], ["Ta", "1c", 0.5, 0.5, 0], ["Zn", "1d", 0.5, 0.5, 0.5]], "relaxed_in": "r²SCAN", "starting_structure": "a calculated one from the Alexandria database"}, "ground_state": {"method": "r²SCAN", "program": "dft", "energy_above_hull_meV_per_atom": 58, "magnetic_order": "ferromagnetic", "kind_of_order_is_decided_in_this_method": false}, "notes_on_the_results": {"notes": ["At Ti and Ta, a coarser mesh of k-points may change the gradient by up to a quarter, or by 0.04 × 10²¹ V/m² where it is small.", "The remaining notes are on the crystal's structure and ground state.", "The crystal's relaxation began in space group C2/m with 4 atoms in the primitive cell, and ended within 0.03 Å of the higher symmetry of space group P4/mmm.", "The magnetic order is undecided, since the lowest states are too close to rank with confidence."]}, "run_times": {"this_property": ["r²SCAN single point with electric field gradients, 2 runs (4 atoms, spin-polarised): 90 s (5,808 k-points) and 2.2 min (14,400 k-points) on 16 vCPUs (Intel Xeon)."]}}